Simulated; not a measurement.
{"formula": "K2ReF6", "space_group": "P-3m1", "property": "quasiparticle band gap", "method": {"name": "G₀W₀ from r²SCAN, without phonons or spin–orbit coupling", "program": "VASP 6.6.1", "known_error": "We have no test on such magnets, and in our tests on 16 magnetic insulators of 3d metals, G₀W₀ from r²SCAN missed the measured gap, mostly an optical one, by 0.35 eV on average and by 1.1 at worst, and was usually too narrow."}, "notes": ["Whether the gap is direct is judged in the zone of the magnetic cell, which is twice as large as the crystal's primitive cell and folds its bands.", "Spin–orbit coupling on Re could move the gap by tenths of an eV or more, either way.", "Excitations within a partly filled d shell can absorb light far below this gap.", "VASP gives the quasiparticle levels, in the ground state's magnetic order, and our own scripts extrapolate them in k-points and basis and interpolate them between k-points.", "The remaining notes are on the crystal's structure and ground state.", "The magnetic orders were compared without spin–orbit coupling, which is strong on Re, and can change which is lowest.", "r²SCAN can choose the wrong magnetic order, or give one to a crystal that really has none."], "caution": "The crystal's structure or ground state is in some doubt; see the notes after the results.", "values": {"band_gap_eV": 6.06, "gap_type": "indirect, but nearly direct", "least_direct_gap_eV": 6.13, "numerical_error_eV": 0.16, "band_gap_with_spin_orbit_eV": null, "band_gap_in_r²SCAN_eV": 2.67, "quasiparticle_weight_at_valence_top": 0.83, "quasiparticle_weight_at_conduction_bottom": 0.82}, "structure": {"cell": {"a": 5.851, "c": 4.523}, "sites": [["K", "2d", "1/3", "2/3", 0.2909], ["Re", "1a", 0, 0, 0], ["F", "6i", 0.164, 0.836, 0.7699]], "relaxed_in": "r²SCAN", "starting_structure": "a measured one from the Crystallography Open Database"}, "ground_state": {"method": "r²SCAN", "program": "our DFT code", "energy_above_hull_meV_per_atom": 0, "band_gap_eV": 2.63, "band_gap_with_spin_orbit_eV": 2.31, "magnetic_order": "antiferromagnetic"}, "notes_on_the_results": {"notes": ["By their charge within the atoms' spheres, the states at the top are 64% Re d and 26% F p, and those at the bottom 71% Re d and 13% F p. In these runs r²SCAN's own gap is 2.67 eV. The electrons' permittivity ε∞, in the RPA on r²SCAN's orbitals, is 2.1 on the finest mesh. The quasiparticles' weights Z are 0.83 at the top and 0.82 at the bottom.", "Convergence: meshes of 3 and 8 k-points, with the screening and the empty bands cut off at 100 eV, put the two edge states 6.18 eV apart. Extrapolating the mesh changes that by 0.00 eV, and extrapolating the basis by −0.11 eV. These steps are numerical, and only their sum is G₀W₀'s gap. The basis's effect was found on a coarse mesh, in the chemical cell with parallel spins, with cutoffs of up to 400 eV, and carried to these states by a fit on their orbitals. The gap's numerical error is about ±0.16 eV, mostly from the basis.", "With spin–orbit coupling and the spins along c, the gap is 5.71 eV. The shifts are those of like states in self-consistent r²SCAN+U, at the edges' k-points and others near them in energy. That run has a U of 4 eV, starts from the collinear filling of the d orbitals, and tries no other. These values with the coupling are unsure, since on Re the coupling may be strong enough to reorder a shell or to bring another level to the gap, which such shifts would miss.", "The remaining notes are on the crystal's structure and ground state.", "Only estimates put some other structures of this formula higher, so one may still be lower. They rest partly on stored DFT results in our DFT code's r²SCAN+rVV10 and VASP's r²SCAN, shifted by a fit to the scale of our DFT code's r²SCAN, and partly on a structure that a learned potential relaxed, and DFT didn't."]}, "run_times": {"this_property": ["Our DFT code, r²SCAN single point with band energies (18 atoms, 192 k-points, bands at 1 k-point, spin-polarised): 9 s on 16 vCPUs (AMD EPYC)."]}}